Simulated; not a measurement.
{"formula": "Fe4Al13", "space_group": "C2/m", "property": "pair of antisites", "of": {"defect": "Al and Fe on each other's sites", "charge": 0}, "method": {"name": "r²SCAN supercell, relaxed in a fixed cell", "program": "dft", "known_error": "It wasn't checked against measurement; in our tests larger cells changed it by up to 0.52 eV, and may change it by more where the two atoms aren't neighbours or leave their sites."}, "notes": ["Those differ slightly, which adds to the error of any difference between the runs, and can by itself fail a check.", "An element's sites are numbered in the order in which the structure lists them.", "The remaining notes are on the crystal's structure and ground state.", "r²SCAN can give a metal moments that are too large, or that the real one lacks, and can choose the wrong order."], "caution": "The crystal's structure or ground state is in some doubt; see the notes after the results.", "values": {"energy_to_exchange_two_nearby_atoms_eV": null}, "structure": {"cell": {"a": 15.318, "b": 8, "c": 12.318, "beta": 107.78}, "sites": [["Fe", "4i", 0.0967, 0, 0.5144], ["Fe", "4i", 0.098, 0, 0.8764], ["Fe", "4i", 0.4091, 0, 0.512], ["Fe", "4i", 0.4153, 0, 0.118], ["Fe", "8j", 0.1805, 0.2942, 0.2233], ["Al", "2a", 0, 0, 0], ["Al", "4h", 0, 0.251, 0.5], ["Al", "4i", 0.0207, 0, 0.671], ["Al", "4i", 0.1743, 0, 0.2186], ["Al", "4i", 0.1945, 0, 0.7287], ["Al", "4i", 0.2599, 0, 0.5441], ["Al", "4i", 0.2629, 0, 0.9637], ["Al", "4i", 0.415, 0, 0.7135], ["Al", "4i", 0.4259, 0, 0.9202], ["Al", "4i", 0.4338, 0, 0.3265], ["Al", "8j", 0.0072, 0.2342, 0.1688], ["Al", "8j", 0.1318, 0.2134, 0.3907], ["Al", "8j", 0.1376, 0.2185, 0.0225], ["Al", "8j", 0.1779, 0.2794, 0.8352], ["Al", "8j", 0.1854, 0.2828, 0.6113]], "relaxed_in": "r²SCAN", "starting_structure": "a calculated one from the Materials Project"}, "ground_state": {"method": "r²SCAN", "program": "dft", "energy_above_hull_meV_per_atom": 0, "magnetic_order": "antiferromagnetic", "kind_of_order_is_decided_in_this_method": false}, "notes_on_the_results": {"notes": ["Its energy isn't settled. The relaxation of its likeliest form didn't finish, and that may lie lower than the rest. It changes the moments of atoms over 5.0 Å away by up to 0.4 μB, so the supercell has left the crystal's magnetic state. In a supercell of 204 atoms that repeats every 8.6 Å, the calculation gave 1.18 eV for the exchange of Al6–Fe1 (2.41 Å). The cell's net moment changed by 1.84 μB. A lone swap's energy in this crystal may be very different, so nothing here counts as a value. A learned potential (PET-OMat) gave DFT its first guess.", "The remaining notes are on the crystal's structure and ground state.", "The magnetic order is undecided, since the lowest states are too close to rank with confidence."]}, "run_times": {"this_property": ["Choice of a supercell: 1 s on 16 vCPUs (Intel Xeon).", "The learned potential PET-OMat, relaxations of a supercell with an antisite pair (204 atoms, 104 defect positions): 4.7 min on 16 vCPUs (AMD EPYC).", "r²SCAN relaxation in a fixed cell, with its SCF unconverged, 54 runs (204 atoms, 6 k-points, spin-polarised): from 63 min to 7.5 h (5 steps) on 16 vCPUs (AMD EPYC), summing to 142 h.", "r²SCAN relaxation in a fixed cell, out of memory, 21 runs (204 atoms, 6 k-points, spin-polarised): 6 to 41 s each on 32 vCPUs (AMD EPYC), summing to 4.5 min.", "r²SCAN relaxation in a fixed cell, 29 runs (204 atoms, 6 k-points, spin-polarised): from 9.7 min (5 steps) to 26 min (10 steps) on 16 vCPUs (AMD EPYC), summing to 7.7 h.", "r²SCAN single point, with its SCF unconverged, 36 runs (204 atoms, 6 k-points, spin-polarised): 50 min to 3.0 h each on 16 vCPUs (AMD EPYC), summing to 58 h.", "r²SCAN single point, 36 runs (204 atoms, 6 k-points, spin-polarised): 67 min to 4.5 h each on 32 vCPUs, summing to 87 h.", "r²SCAN relaxation in a fixed cell, 14 runs (204 atoms, 6 k-points, spin-polarised): from 2.4 h (4 steps) to 4.9 h (5 steps) on 32 vCPUs, summing to 52 h.", "r²SCAN relaxation in a fixed cell, 2 runs (204 atoms, 6 k-points, spin-polarised): 4.5 h (5 steps) and 6.6 h (6 steps) on 16 vCPUs (AMD EPYC).", "r²SCAN relaxation in a fixed cell, 8 runs (204 atoms, 6 k-points, spin-polarised): from 5.5 min to 15 min (both of those: 5 steps) on 16 vCPUs (AMD EPYC), summing to 84 min.", "r²SCAN single point, 2 runs (102 atoms, spin-polarised): 69 s (12 k-points) and 5.5 min (96 k-points) on 16 vCPUs (AMD EPYC).", "r²SCAN single point (204 atoms, 6 k-points, spin-polarised): 9.1 min on 16 vCPUs (AMD EPYC).", "r²SCAN single point, 4 runs (204 atoms, 48 k-points, spin-polarised): 16 to 42 min each on 32 vCPUs, summing to 1.8 h.", "r²SCAN relaxation in a fixed cell, unfinished (204 atoms, 6 k-points, spin-polarised): 8.3 h on 16 vCPUs (AMD EPYC).", "Together these used 8188 vCPU-hours.", "Its runs, timed or not, include those on the perfect crystal."]}}